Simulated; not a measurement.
{"formula": "MnWO4", "space_group": "P2/c", "property": "the elastic constants, and the bulk, shear and Young's moduli", "method": {"name": "small strains, starting from the crystal as relaxed in AM05", "program": "VASP 6.6.1", "run_in": "AM05", "as_run": ["VASP strained the relaxed crystal, in AM05."], "in_general": "The cell is strained slightly along each independent direction, its atoms are relaxed, and the elastic constants are read from the stresses, in the ground state's own method and magnetic order. The moduli are Hill's means for a dense polycrystal at 0 K. They say how a perfect crystal gives at first, and nothing of when it yields or breaks. Our DFT code, VASP or ABINIT gives the forces and stresses, and our own scripts fit the constants to them. Outside our DFT code they also relax the atoms, and they correct VASP's stress for its cutoff."}, "notes": ["VASP strained the relaxed crystal, in AM05."], "values": {"bulk_modulus_in_GPa": 128, "shear_modulus_in_GPa": 57, "Young's_modulus_in_GPa": 150}, "structure": {"cell": {"a": 4.724, "b": 5.721, "c": 4.968, "beta": 91.13}, "sites": [["Mn", "2e", 0, 0.1753, 0.25], ["W", "2f", 0.5, 0.6767, 0.25], ["O", "4g", 0.242, 0.1259, 0.5998], ["O", "4g", 0.2846, 0.393, 0.0631]], "relaxed_in": "AM05", "starting_structure": "a measured one from the Crystallography Open Database"}, "notes_on_the_results": {"notes": ["Elastic constants in GPa (atoms relaxed under strains of about 1%, x along a and y in the plane of a and b): C₁₁ = 187, C₁₂ = 81.2, C₁₃ = 98.8, C₂₂ = 176, C₂₃ = 93.5, C₃₃ = 268, C₄₄ = 66.9, C₅₅ = 70.2, C₆₆ = 40.0, C₁₅ = 9.4, C₂₅ = −0.5, C₃₅ = 15.4, C₄₆ = −6.5.", "A polycrystal, by Hill's mean: bulk modulus 128 GPa, shear modulus 57.3 GPa, Young's modulus 150 GPa, Poisson's ratio 0.30."]}, "run_times": {"this_calculation": ["The learned potential PET-OMat, finite-difference Hessian to precondition DFT's relaxation, 9 runs (24 atoms): 8 to 11 s each on 4 vCPUs (AMD EPYC), summing to 88 s.", "VASP, AM05 relaxation in a fixed cell for the elastic constants, 9 runs (24 atoms, 72 k-points, spin-polarised): from 6.5 min (3 steps) to 23 min (5 steps) on 32 vCPUs, summing to 2.1 h.", "Together these used 67 vCPU-hours."]}}